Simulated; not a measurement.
{"formula": "Cd7ZnTe8", "space_group": "F-43m", "property": "relaxed structure and formation energy", "method": {"name": "r²SCAN+rVV10", "program": "dft", "known_error": "On compounds with a large volume per atom in our tests, it missed measured formation enthalpies by 0.06 eV per atom and volumes by 1.7% on average. Its competing phases and elements may have used one too. Put on one zero, their energies agreed within 0.13 meV per atom in nine of ten, but about one magnetic run in fifty ended in another state."}, "notes": ["A learned potential took the relaxation's first steps, and DFT finished it. No distortion of lower symmetry was looked for, except any that an order of spins or orbitals brings, so the crystal may be unstable against one.", "The values with spin–orbit coupling rest on a further run, with no atom moved. All the others leave it out.", "The hull is built from a list of measured and predicted phases of these elements, in the same method. Most of those were relaxed by a learned potential and then loosely by DFT, which in a few left the potential's cell as it was.", "A label such as Cd1 counts that element's sites, in the structure's order.", "The formation energy is relative to hcp Cd, hcp Zn and trigonal Te.", "Our list of phases has no other structure of this formula, so none was compared.", "Without spin–orbit coupling, a narrow gap in r²SCAN+rVV10 of a compound of Sb, Te, Hg or Tl can be too wide as well as too narrow.", "With spin–orbit coupling a gap in r²SCAN+rVV10 is usually too narrow, so it needn't be nearer the real one than the gap without."], "caution": "Some of these results are doubtful; see the notes after them.", "values": {"formation_energy_eV_per_atom": -0.512, "energy_above_hull_meV_per_atom": 7, "cohesive_energy_eV_per_atom": 2.45, "band_gap_eV": 1.19, "density_g_per_cm3": 5.76, "volume_Å3_per_atom": 33.73, "magnetic_order": "none", "formation_energy_with_spin_orbit_eV_per_atom": -0.504, "band_gap_with_spin_orbit_eV": 0.93, "dimensions_of_bonding": 3, "is_polar": false, "nearest_neighbours_Å": {"Zn–Te": 2.68, "Cd–Te": 2.8}, "neighbours": {"Cd1": "4 Te at 2.80 Å [CdTe₄ tetrahedron]", "Cd2": "4 Te (2 at 2.81 and 2 at 2.83 Å) [CdTe₄ tetrahedron, angles 108 to 115°]", "Zn": "4 Te at 2.68 Å [ZnTe₄ tetrahedron]", "Te1": "1 Zn at 2.68 Å and 3 Cd at 2.83 Å", "Te2": "4 Cd (1 at 2.80 and 3 at 2.81 Å)"}, "lowest_mixture_of_other_formulas": [{"formula": "CdTe", "space_group": "F-43m", "share_of_atoms": 0.875, "formation_energy_eV_per_atom": -0.517, "structure_is_from": "the Materials Project"}, {"formula": "ZnTe", "space_group": "F-43m", "share_of_atoms": 0.125, "formation_energy_eV_per_atom": -0.534, "structure_is_from": "the Materials Project"}], "energy_above_that_mixture_meV_per_atom": 7}, "structure": {"cell": {"a": 12.924}, "sites": [["Cd", "4a", 0, 0, 0], ["Cd", "24g", 0.0015, 0.25, 0.25], ["Zn", "4b", 0.5, 0.5, 0.5], ["Te", "16e", 0.3804, 0.3804, 0.3804], ["Te", "16e", 0.8749, 0.8749, 0.8749]], "relaxed_in": "r²SCAN+rVV10", "before_relaxation": {"source": "an ordered model of a disordered alloy, made by putting other elements into a structure from the Materials Project or the Crystallography Open Database and relaxing it with the learned potential PET-OMat", "space_group": "F-43m", "cell": {"a": 13.144}, "sites": [["Cd", "4a", 0, 0, 0], ["Cd", "24g", 0.0012, 0.25, 0.25], ["Zn", "4b", 0.5, 0.5, 0.5], ["Te", "16e", 0.3802, 0.3802, 0.3802], ["Te", "16e", 0.8749, 0.8749, 0.8749]]}}, "notes_on_the_results": {"notes": ["Through its 4 Te, Cd1 shares corners with 12 Cd (Cd–Te–Cd 109°). Through its 4 Te, Cd2 shares corners with 10 Cd (Cd–Te–Cd 107 to 110°) and 2 Zn. Through its 4 Te, Zn shares corners with 12 Cd.", "No moments survive from a start with parallel spins.", "Whether the band gap is direct is left open, since the calculated cell is nearly 8 copies of a smaller one, whose bands it folds together.", "Its band edges weren't searched for again with spin–orbit coupling, so its gap with that may be too wide."]}, "run_times": {"relaxation_and_ground_state": ["The learned potential PET-MAD, first guess at the structure, which DFT may not use (16 atoms): 12 s on 4 vCPUs (Intel Xeon).", "r²SCAN+rVV10 single point, 3 runs (16 atoms): from 8 s (16 k-points) to 22 s (4×4×4 k-mesh) on 4 vCPUs (AMD EPYC), summing to 46 s.", "r²SCAN+rVV10 relaxation (16 atoms, 16 k-points, 4 steps): 18 s on 4 vCPUs (AMD EPYC).", "r²SCAN+rVV10 single point with band energies (16 atoms, 16 k-points, bands at 22 k-points): 12 s on 16 vCPUs (AMD EPYC).", "r²SCAN+rVV10 single point with band energies (16 atoms, 16 k-points, bands at 2 k-points): 12 s on 4 vCPUs (AMD EPYC).", "r²SCAN+rVV10+SOC single point with band energies (16 atoms, 16 k-points, bands at 6 k-points): 20 s on 16 vCPUs (AMD EPYC).", "Together these used 14 vCPU-minutes."]}}